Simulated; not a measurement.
{"formula": "Mg6CuIn", "space_group": "I4/mmm", "property": "Bader charges", "method": {"name": "r²SCAN, with Bader's analysis of the density", "program": "our DFT code", "known_error": "In our tests on over 100 crystals, our DFT code's and VASP's mean charges of an element differed by 0.01 e in the median, and by about 0.3 e at most, in perchlorates, where our DFT code's match a calculation with all the electrons."}, "notes": ["Sites are numbered by element in the order of the structure's list, and are given only where an element's atoms differ by 0.05 e or more.", "A Bader charge is not an oxidation state: in a salt it's usually smaller, and in an alloy it also counts how the atoms share the space.", "Our own script averages the atoms' charges, and gives any maximum of the density on a bond between two like atoms of a non-metal or metalloid to those atoms.", "Electrons between the atoms, as in an electride, count as an atom's unless the density has a maximum there."], "structure": {"cell": {"a": 4.431, "c": 16.87}, "sites": [["Mg", "4e", 0, 0, 0.2494], ["Mg", "8g", 0, 0.5, 0.113], ["Cu", "2a", 0, 0, 0], ["In", "2b", 0, 0, 0.5]], "relaxed_in": "r²SCAN", "starting_structure": "a calculated one from the Alexandria database"}, "values": {"mean_charges_e": {"Mg": 0.61, "Cu": -1.46, "In": -2.23}, "charges_of_unlike_sites_e": {"Mg1": -0.24, "Mg2": 1.04}, "mean_basin_volumes_Å3": {"Mg": 16.2, "Cu": 27.9, "In": 40.6}}, "ground_state": {"method": "r²SCAN", "program": "our DFT code", "energy_above_hull_meV_per_atom": 86, "magnetic_order": "none"}, "run_times": {"this_property": ["Our DFT code, r²SCAN single point with Bader charges (8 atoms, 512 k-points): 18 s on 4 vCPUs (Intel Xeon)."]}}